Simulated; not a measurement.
{"formula": "CrCoNiGa", "space_group": "F-43m", "property": "orbital make-up of the electronic states", "method": {"name": "r²SCAN, with Löwdin's projections of the states", "program": "our DFT code", "known_error": "In our tests on 61 crystals, our DFT code and VASP agreed within 0.05 eV on a centre and 1 point on a share nine times in ten, but another choice of orbitals often changes a share by 10 to 60% of itself, and typically moves a centre by 0.1 eV, or by 0.3 for an early metal's d and 0.7 for a metal's p."}, "notes": ["Our DFT code projects the states on free atoms' orbitals, made orthogonal by Löwdin's method, and our own script averages over energy, so counts and shares are approximate.", "A shell's centre is the mean energy of the middle 80% of its filled states, over all its element's atoms, and its marks are the means around their 10% and 90% points. Its count includes its share of the bonds, so a formally empty shell has one too.", "Energies are from the Fermi level, and states are counted down to −12 eV, or −17 for Cr 3d, Ga 4s and Ga 4p. A shell may have gaps between its marks, so its centre is a mean and needn't be a level. Weight in a distant band can pull a mark far out, and the centre too.", "Densities of states are of both spins, and are converged to about 5%, except beside narrow peaks and in dips. Those at the Fermi level are averaged over about 0.1 eV, so beside a steep edge they take in its tail.", "The rest of the states lies in shells that aren't named, such as most elements' outer s, or in no orbital, as between the atoms. Most metals' empty p shells aren't projected on, so their neighbours' counts and shares take in part of that weight.", "The remaining notes are on the crystal's structure and ground state.", "r²SCAN puts the magnetic metals Cr, Fe and Co too low in energy beside many of their compounds, so one that has been made can seem unstable, most of all where that element is among its competing phases.", "r²SCAN can give a metal moments that are too large, or that the real one lacks, and can choose the wrong order."], "values": {"filled_shells": {"Cr 3d": {"electrons_per_atom": 5.1, "centre_eV": -1.83, "lower_mark_eV": -4.5, "upper_mark_eV": -0.3}, "Co 3d": {"electrons_per_atom": 7.9, "centre_eV": -2.05, "lower_mark_eV": -3.9, "upper_mark_eV": -0.8}, "Ni 3d": {"electrons_per_atom": 8.8, "centre_eV": -2.4, "lower_mark_eV": -3.9, "upper_mark_eV": -1.1}, "Ga 4s": {"electrons_per_atom": 1.2, "centre_eV": -7.66, "lower_mark_eV": -9.4, "upper_mark_eV": -3.2}, "Ga 4p": {"electrons_per_atom": 2.7, "centre_eV": -3.81, "lower_mark_eV": -6.3, "upper_mark_eV": -1.2}}, "states_at_the_fermi_level_per_eV_per_atom": 0.47, "mean_states_per_eV_per_atom_in_ranges_from_the_fermi_level": {"−1.5 to 0 eV": 1.21, "−0.3 to 0 eV": 0.63, "0 to 0.3 eV": 0.31, "0 to 1.5 eV": 0.54}, "shares_at_the_fermi_level_percent": {"Cr 3d": 61, "Co 3d": 17, "Ni 3d": 9, "Ga 4p": 6, "Ga 4s": 2, "the rest": 5}, "states_at_the_fermi_level_per_eV_per_atom_of_its_element": {"Cr 3d": 1.14, "Co 3d": 0.31, "Ni 3d": 0.17, "Ga 4s": 0.046, "Ga 4p": 0.11}}, "structure": {"cell": {"a": 5.733}, "sites": [["Cr", "4a", 0, 0, 0], ["Co", "4c", 0.25, 0.25, 0.25], ["Ni", "4d", 0.75, 0.75, 0.75], ["Ga", "4b", 0.5, 0.5, 0.5]], "relaxed_in": "r²SCAN", "starting_structure": "a calculated one from the Open Quantum Materials Database"}, "ground_state": {"method": "r²SCAN", "program": "our DFT code", "energy_above_hull_meV_per_atom": 32, "magnetic_order": "ferromagnetic"}, "notes_on_the_results": {"notes": ["Within 1.5 eV of the Fermi level the density of states, per eV and atom and averaged over about 0.1 eV, is highest (2.03) at −1.00 eV. Within 1.5 eV of the Fermi level it is lowest (0.29) at +0.15 eV."]}, "run_times": {"this_property": ["Our DFT code, r²SCAN single point with density of states (4 atoms, 11×11×11 k-mesh, 20×20×20 k-mesh for the density of states, spin-polarised): 48 s on 4 vCPUs (AMD EPYC)."]}}